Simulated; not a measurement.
{"series": "Si between the atoms in BAs, at each charge, as a scatterer of heat", "what_changes": "the charge", "about": "These values are gathered from the members' own records, and the series may have further members that aren't given here. A pair of members is compared in the methods that have both. The methods disagree on it if two put it in opposite orders, each by more than any stated margin, and it's otherwise too close to tell if one is within that margin. Signs are counted likewise. A percentage is null where the mean size is within the margin. Agreement between methods doesn't show that they're right.", "quantities": [{"quantity": "the thermal resistivity that 1e20 defects per cm³ add at 300 K, in m K/kW"}, {"quantity": "the fall in the conductivity, as a mean over directions, at 300 K with 1e20 defects per cm³, in per cent"}]}